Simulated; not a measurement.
{"formula": "SrCuScS3", "space_group": "Cmcm", "property": "point defect", "of": {"defect": "Mg on Sc's site"}, "method": {"name": "HSE06 supercell at one k-point, with the atoms held where r²SCAN left them after a search in PBEsol, and corrected for its size", "program": "VASP 6.6.1, with our DFT code for the band gap and the permittivities, and pydefect 0.10.1 for the correction"}, "notes": ["Charges from +1 to −1 were calculated, in a supercell of 60 atoms whose images lie 9.7 Å apart. There, at one mean-value k-point, away from Γ, VASP relaxed eight defect structures with PBEsol, and then, with r²SCAN, the best at each charge that the defect held. A relaxation stops, often at its first step in the second functional, once it is predicted to gain under 4 meV more in the first or 8 meV in the second, and that gain is counted. One that runs out of steps may have up to 50 meV left. The size correction (after Kumagai and Oba) uses a static permittivity of 13 to 21 by axis.", "Only the nearest neighbours are listed, so longer bonds may be left out.", "A shallow level's depth isn't the hybrid's own, since the model takes its mass and permittivity from the study in r²SCAN.", "The remaining notes are on the crystal's structure and ground state.", "r²SCAN puts Cu's and Ag's filled d levels too high, so such a compound's gap is typically 0.6 to 1.1 eV too narrow, and can close."], "caution": "Some of these results are doubtful; see the notes after them.", "values": {"host_band_gap_eV": 1.89, "stable_charges": [0, -1], "transition_levels": [{"charges": "0/-1", "above_valence_band_eV": 0.03, "below_conduction_band_eV": 1.86, "kind": "shallow acceptor"}]}, "structure": {"cell": {"a": 3.827, "b": 12.906, "c": 9.744}, "sites": [["Sr", "4c", 0, 0.2522, 0.25], ["Cu", "4c", 0, 0.5292, 0.25], ["Sc", "4a", 0, 0, 0], ["S", "4c", 0, 0.9275, 0.25], ["S", "8f", 0, 0.3679, 0.5587]], "relaxed_in": "r²SCAN", "starting_structure": "a calculated one, made by putting other elements into a structure from the Materials Project or the Crystallography Open Database and relaxing it with the learned potential PET-OMat"}, "ground_state": {"method": "r²SCAN", "program": "our DFT code", "energy_above_hull_meV_per_atom": 0, "magnetic_order": "none"}, "notes_on_the_results": {"notes": ["VASP then ran HSE06 on two of the defect's structures and on the perfect cell, with the atoms held. Those are the states that were stable in r²SCAN or might become so, and the hybrid hasn't tested any other charge. The valence-band top is the perfect cell's highest level, moved by r²SCAN's step from its k-point to the true top, and the gap of 1.9 eV is HSE06's by our DFT code.", "As the Fermi level rises through the gap, the defect's charge goes from 0 to −1. (0/−1) is shallow: no deeper state of its hole was found, and a hydrogen-like model with a calculated band mass of 0.68 free-electron masses binds it by roughly 0.031 eV. No positive state was found to be stable in the gap.", "Counting from the valence-band top, the study from r²SCAN's energies, in the same gap, has (0/−1) shallow, about 0.031 eV from the valence-band top by a hydrogen-like model.", "At a charge of −1, it has 6 S at 2.59 to 2.65 Å and 4 Cu at 3.15 Å, where Sc had 6 S at 2.62 Å and 4 Cu at 3.12 Å.", "In HSE06 some of the charge is in a band at a charge of 0, so that state is left out.", "These further numbers aren't settled. A state at a charge of 0 isn't counted, since some of the charge is in a band. If it is counted, then by HSE06's own states, at 0 and −1, (0/−1) lies 0.04 eV above the valence-band top. The energy of so spread a hole depends on the cell. At its one k-point, the perfect crystal's highest filled level lies 0.21 eV below the valence-band top, and the hole gains up to 0.11 eV by exchange with itself."], "on_the_method": {"known_error": "Only two deep acceptors' levels were checked, which were 0.06 and 0.13 eV deeper than measured."}}, "run_times": {"this_property": ["Our DFT code, r²SCAN single point (12 atoms, 48 k-points): 9 s on 4 vCPUs (Intel Xeon).", "Our DFT code, HSE06 single point with band energies (12 atoms, 96 k-points, bands at 1 k-point): 73 s on 16 vCPUs (AMD EPYC).", "Our DFT code, r²SCAN single point with band energies (12 atoms, 96 k-points, bands at 4 k-points): 16 s on 4 vCPUs (Intel Xeon).", "Our DFT code, r²SCAN DFPT Γ-point phonons, permittivity and Born charges with their ground state (12 atoms, 96 k-points, further k-points of its own for the field's response): 53 s on 16 vCPUs (AMD EPYC).", "pydefect, finite-size charge corrections, 9 runs: 2 to 3 s each on 4 vCPUs, summing to 23 s.", "Its runs, timed or not, include those on the perfect crystal, and the semilocal search for the defect's structures."]}}